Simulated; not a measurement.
{"formula": "K3Ca2UO6", "space_group": "C2/m", "property": "relaxed structure and formation energy", "method": {"name": "r²SCAN+U (U = 1 eV on uranium)", "program": "dft", "known_error": "On oxides and halides of Ce and uranium in our tests, it missed measured formation enthalpies by 0.04 eV per atom on average."}, "notes": ["A learned potential took the relaxation's first steps, and DFT finished it. No distortion of lower symmetry was looked for, except any that an order of spins or orbitals brings, so the crystal may be unstable against one.", "The values with spin–orbit coupling rest on a further run, with no atom moved and the spins started along c. All the others leave it out.", "The hull is built from a list of measured and predicted phases of these elements, in the same method. Most of those were relaxed by a learned potential and then loosely by DFT, which in a few left the potential's cell as it was.", "The energies of the metals with a U, and of O₂, F₂ and Cl₂, each have a shift that is fitted to measured formation enthalpies.", "A label such as K1 counts that element's sites, in the structure's order.", "The formation energy is relative to bcc K, fcc Ca, uranium's fitted energy and O₂'s fitted energy.", "Our list of phases has no other structure of this formula, so none was compared.", "The moments on uranium are the spins alone, without the orbital moment, which opposes the spin and is usually as large or larger. The real moments on uranium, and their order, may be quite different, or they may vanish.", "Uranium has no stable isotope, so this crystal is radioactive.", "The formation energy isn't corrected for spin–orbit coupling.", "In our tests on UO₂, CeO₂ and CeF₃, the gap in r²SCAN+U was about 1 to 3 eV too narrow (against the measured gaps in Chen and Kaltsoyannis, J. Phys. Chem. C 126, 11426, 2022; Lukens et al., Chemical Science, 2023; and Itoh et al., Journal of Luminescence, 2009).", "With spin–orbit coupling a gap in r²SCAN+U is usually too narrow, so it needn't be nearer the real one than the gap without.", "r²SCAN+U can choose the wrong magnetic order, or give one to a crystal that really has none."], "caution": "Some of these results are doubtful; see the notes after them.", "values": {"formation_energy_eV_per_atom": -2.862, "energy_above_hull_meV_per_atom": 0, "band_gap_eV": 2.84, "gap_is_direct": true, "least_direct_gap_eV": 2.84, "density_g_per_cm3": 4.56, "volume_Å3_per_atom": 16.13, "magnetic_order": "ferromagnetic", "kind_of_order_is_decided_in_this_method": false, "net_moment_μB_per_formula_unit": 1.0, "band_gap_with_spin_orbit_eV": 2.53, "dimensions_of_bonding": 3, "is_polar": false, "nearest_neighbours_Å": {"U–O": 2.18, "Ca–O": 2.39, "K–O": 2.72}, "neighbours": {"K1": "6 O (4 at 2.72 and 2 at 2.90 Å) [KO₆ octahedron, angles 72 to 108°]", "K2": "6 O (2 at 2.72, 2 at 2.76 and 2 at 2.86 Å) [KO₆ octahedron, angles 71 to 105°]", "Ca": "6 O (2 at 2.39 and 4 at 2.40 Å) [CaO₆ octahedron, angles 77 to 98°]", "U": "6 O at 2.18 Å [UO₆ octahedron, angles 86 to 94°]", "O1": "1 U at 2.18 Å, 2 Ca at 2.40 Å and 3 K (2 at 2.76 and 1 at 2.90 Å)", "O2": "1 U at 2.18 Å, 2 Ca at 2.39 and 2.40 Å and 3 K (2 at 2.72 and 1 at 2.86 Å)"}, "shortest_distances_of_other_pairs_Å": {"K–K": 3.41, "Ca–Ca": 3.47, "Ca–U": 3.48, "K–Ca": 3.65, "K–U": 3.68}, "lowest_mixture_of_other_formulas": [{"formula": "K3UO4", "space_group": "P2/c", "share_of_atoms": 0.667, "formation_energy_eV_per_atom": -2.591, "structure_is_by_analogy": true}, {"formula": "CaO", "space_group": "Fm-3m", "share_of_atoms": 0.333, "formation_energy_eV_per_atom": -3.293, "structure_is_from": "the Materials Project"}], "energy_above_that_mixture_meV_per_atom": -37}, "structure": {"cell": {"a": 6.022, "b": 10.425, "c": 6.484, "beta": 108.01}, "sites": [["K", "2a", 0, 0, 0], ["K", "4g", 0, 0.3275, 0], ["Ca", "4h", 0, 0.1664, 0.5], ["U", "2d", 0, 0.5, 0.5], ["O", "4i", 0.2578, 0, 0.6895], ["O", "8j", 0.2163, 0.3468, 0.689]], "relaxed_in": "r²SCAN+U (U = 1 eV on uranium)", "before_relaxation": {"source": "a calculated one from the Alexandria database", "space_group": "C2/m", "cell": {"a": 6.077, "b": 10.521, "c": 6.55, "beta": 108.04}, "sites": [["K", "2a", 0, 0, 0], ["K", "4g", 0, 0.3291, 0], ["Ca", "4h", 0, 0.1665, 0.5], ["U", "2d", 0, 0.5, 0.5], ["O", "4i", 0.259, 0, 0.6878], ["O", "8j", 0.2151, 0.3477, 0.6882]]}}, "notes_on_the_results": {"notes": ["The lowest orders that were compared lie within 1 meV per magnetic atom of each other, so in this method the crystal would order only below about 10 K, if at all, unless other pairs of spins couple more strongly.", "Through its 6 O, Ca shares edges with 3 Ca and 3 U. Through its 6 O, U shares edges with 6 Ca. That count leaves out K.", "The relaxed crystal is itself among the listed phases, one from Alexandria.", "The magnetic order is undecided, since the lowest states are too close to rank with confidence.", "Occupations of the f shells' natural orbitals, out of 1 for each spin, with U = 1 eV on uranium: U, majority 1.00, 0.24, 0.22 × 2, 0.09, 0.08 × 2 and minority 0.19, 0.17, 0.16, 0.09, 0.08 × 2, 0.00. These 5f orbitals are found without spin–orbit coupling, which would mix them, so the real states are combinations of them.", "The electrons with a U may settle in several states, and this is the lowest that a search found in this cell.", "The band gap is direct, at a point near k = (0.17, 0.56, −0.16). Both edges of the gap belong to the majority spin. The valence bands are as high at the zone-boundary point k = (0, 1, 0), to within 0.01 eV. Here k is in the reciprocal axes of the conventional cell."]}, "run_times": {"relaxation_and_ground_state": ["The learned potential PET-OMat, first guess at the structure, which DFT may not use (12 atoms): 8 s on 4 vCPUs (Intel Xeon).", "r²SCAN+U single point, 13 runs: from 6 s (12 atoms, 32 k-points, light settings) to 36 s (24 atoms, 16 k-points, spin-polarised, light settings) on 4 vCPUs (Intel Xeon), summing to 4.9 min.", "r²SCAN+U single point, 5 runs (spin-polarised): from 12 s (24 atoms, 18 k-points, light settings) to 60 s (24 atoms, 96 k-points) on 16 vCPUs, summing to 2.1 min.", "r²SCAN+U search for the lowest filling of the orbitals, 2 runs (12 atoms, 18 k-points, spin-polarised, light settings): 14 to 76 s each on 4 vCPUs (Intel Xeon).", "r²SCAN+U relaxation (12 atoms, 48 k-points, spin-polarised, 6 steps): 19 s on 16 vCPUs (AMD EPYC).", "r²SCAN+U single point with band energies, 3 runs (12 atoms, 192 k-points, spin-polarised): from 16 s (bands at 30 k-points) to 50 s (bands at 85 k-points) on 16 vCPUs, summing to 98 s.", "r²SCAN+U single point with band energies (12 atoms, 32 k-points, bands at 16 k-points, spin-polarised): 34 s on 4 vCPUs (Intel Xeon).", "r²SCAN+U+SOC single point with band energies, 2 runs (12 atoms, 32 k-points): 48 s (bands at 16 k-points) and 5.6 min (with a search for the band edges over many further k-points) on 16 vCPUs (Intel Xeon).", "Together these used 3.3 vCPU-hours."]}}